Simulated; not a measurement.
{"formula": "Au2GaGe", "space_group": "R3m", "property": "optical response and colour of a metal", "method": {"name": "r²SCAN", "program": "dft", "known_error": "In our tests on 21 metals, its reflectance near 633 nm missed the measured one by 4 percentage points in the median, but by 19 to 28 in copper, TiN and AuAl₂, and in an earlier test by 38 in VN."}, "notes": ["The spectrum is that of independent particles, without local fields or spin–orbit coupling. The free electrons' damping isn't calculated, but taken as 0.1 eV. The transitions between bands are smeared by 0.1 eV, and their lifetimes, which would smooth peaks and dips, are left out.", "A reflectance is a flat surface's at normal incidence, and the colour is that of its mirror reflection in daylight. They and ε are means over polarisations. The film is free-standing and has that mean ε, and the sunlight is AM1.5G. The sphere is far smaller than the wavelength, and a value for a range is a mean over photon energy.", "r²SCAN puts the filled d bands of Au too high, so any transitions from them begin too low, in a true metal by some tenths of an eV.", "The lowest plasmon is taken as the first energy at which ε₁ rises through zero with an ε₂ under 2, or under 5 if that zero is sharp. The strongest peak of energy loss can lie far higher. Over 8 eV ε₁ often grazes zero, so the plasmon can be many eV wide, and another zero could have counted. Its energy hasn't been tested against measurement."], "structure": {"cell": {"a": 3.791, "c": 18.573}, "sites": [["Au", "3a", 0, 0, 0], ["Au", "3a", 0, 0, 0.162], ["Ga", "3a", 0, 0, 0.4137], ["Ge", "3a", 0, 0, 0.583]], "relaxed_in": "r²SCAN", "starting_structure": "a calculated one from the Alexandria database"}, "values": {"unscreened_plasma_energy_of_free_electrons_eV": 7.64, "least_unscreened_plasma_energy_over_polarisations_eV": 7.39, "polarisation_of_plasmon_and_onset": "none, as they are those of the mean ε", "lowest_plasmon_eV": 11.35, "interband_onset_eV": null, "reflectance_percent": {"450 nm": 76, "550 nm": 81, "633 nm": 83, "650 nm": 83}, "permittivity_at_633_nm": {"ε1": -31, "ε2": 20}, "interband_ε2": {"0.5 eV": 77, "0.75 eV": 66, "1 eV": 57, "1.25 eV": 59, "1.5 eV": 43, "2 eV": 18, "3 eV": 8.4, "5 eV": 4.0}, "plasmonic_quality_−ε1/ε2_at_633_nm": 1.5, "colour_CIELAB": {"L*": 92, "a*": 0, "b*": 3, "C*": 3}, "sunlight_absorbed_by_an_opaque_piece_percent": 19, "daylight_through_a_10_nm_film_percent": 18, "width_of_hyperbolic_range_eV": 0.0, "absorption_of_a_small_sphere_in_water_um2_per_um3": {"400 to 700 nm": 9.5, "700 to 1350 nm": 1.9}, "mean_interband_ε2_from_800_to_2500_nm": 60}, "ground_state": {"method": "r²SCAN", "program": "dft", "energy_above_hull_meV_per_atom": 147, "magnetic_order": "none"}, "notes_on_the_results": {"notes": ["The free electrons' plasma energy is 7.64 eV (7.8 across c and 7.4 along c). With the transitions between bands, the lowest plasmon lies at 11.35 eV, where the mean ε₁ rises through zero and ε₂, with the free electrons' part, is 1.3.", "Up to 8 eV, the mean ε₂ of the transitions between bands has a local peak of 77 at 0.4 eV. It is already over 1 at 0.3 eV, the lowest energy that is looked at, so no onset is given. A clear window, in which it stays under 1 just above the plasmon, is looked for only where the plasmon lies under 5 eV.", "At 633 nm, depending on the polarisation, it reflects 82% across c and 85% along c, a contrast of 3 points.", "The absorption of a small sphere of it in water has no strong, clear peak between 0.5 and 5 eV, but rises to 127 μm² per μm³ by 5 eV. The sphere's plasmon needs ε₁ near −3.5 and a small ε₂."]}, "run_times": {"this_property": ["r²SCAN single point with independent-particle optics (4 atoms, 864 k-points, 57 bands, k·p interpolation between the k-points): 61 s on 4 vCPUs (Intel Xeon)."]}}